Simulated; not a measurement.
{"series": "A molecule breaks one of a surface atom's bonds (the etchant: HF; the proton's relay: HF; the surface: Si(111), with one H on each top Si atom; the site: 1; the atom's end groups at first: F; the kind of bond: one to the solid; the earlier steps' gas: HF)", "what_changes": "the number of earlier steps on that atom", "about": "These values are gathered from the members' own records, and the series may have further members that aren't given here. A pair of members is compared in the methods that have both. The methods disagree on it if two put it in opposite orders, each by more than any stated margin, and it's otherwise too close to tell if one is within that margin. Signs are counted likewise. A percentage is null where the mean size is within the margin. Agreement between methods doesn't show that they're right.", "quantities": [{"quantity": "the barrier from the lowest earlier minimum on the surface to the saddle, in eV", "methods_and_checks": ["Plane-wave PAW DFT on slabs in the DFT code, with no zero-point terms. A learned potential proposed the structures, r²SCAN+rVV10 converged them, and any other method is a single point on those. Where 17 saddles from the same search were set against experiments, mostly for small molecules on silicon and metals, r²SCAN+rVV10's energy from the gas was off by 0.38 eV on average (70% of their mean size), and too low in 16. Against seven measured activation energies of eliminations from silanes, halodisilanes and germanes in the gas, r²SCAN+rVV10 with zero-point terms was off by 0.18 eV on average (8%), and missed our mark on the changes between like reactions (0.28 eV off, or about 100% of their mean size). On those molecules ωB97M-V (7%) and CCSD(T) (5%) met our marks. The highest step of one atom's removal didn't predict the measured activation energies of eight whole etches of Si and SiO₂, and missed our mark. Three of those, all by halogens or their atoms, had a stage for which no path to a stable product was found, and the other five were off by 0.8 eV on average (about 80%). RPBE has no dispersion term, so can put a state that dispersion binds, as it does a large adsorbed molecule, far too high. The methods' agreement is therefore also counted without it. A value “on a cluster” is a hybrid's on the slab, corrected to the named method on a cluster that is cut from it, and so isn't independent of that hybrid's."], "members": [{"member": "0, (*Si)₃SiF, bond to *Si (a back bond)", "note": "On its path the second molecule reacts by itself, and relays no proton, and the first only takes its place afterwards.", "r²SCAN+rVV10": 1.88, "CCSD(T) on a cluster": 2.26, "HSE06-D3(BJ)": 2.14, "rev-vdW-DF2": 1.81, "RPBE": 2.09, "ωB97M-V": 2.12}, {"member": "1, (*Si)₂SiF₂, bond to *Si (a back bond)", "note": "On its path the second molecule reacts by itself, and relays no proton, and the first only takes its place afterwards.", "r²SCAN+rVV10": 1.37, "CCSD(T) on a cluster": 1.79, "HSE06-D3(BJ)": 1.6, "rev-vdW-DF2": 1.42, "RPBE": 1.61, "ωB97M-V": 1.67}, {"member": "2, (*Si)SiF₃, bond to *Si (a back bond)", "note": "On its path the second molecule reacts by itself, and relays no proton, and the first only takes its place afterwards. Earlier steps left its group in a pit, and the value includes the relief of any strain there.", "r²SCAN+rVV10": 1.65, "CCSD(T) on a cluster": 2.01, "HSE06-D3(BJ)": 1.9, "rev-vdW-DF2": 1.7, "RPBE": 2.01, "ωB97M-V": 1.88}], "agreement": {"margin": 0.03, "all methods but CCSD(T) on a cluster and RPBE": {"on_each_member's_sign": {"agree": 3, "disagree": 0}, "on_each_pair's_order": {"agree": 3, "disagree": 0}}, "all methods": {"on_each_member's_sign": {"agree": 3, "disagree": 0}, "on_each_pair's_order": {"agree": 3, "disagree": 0}}, "HSE06-D3(BJ) against r²SCAN+rVV10": {"on_each_member's_sign": {"agree": 3, "disagree": 0}, "on_each_pair's_order": {"agree": 3, "disagree": 0}, "mean_difference": 0.247, "mean_absolute_difference_as_percent_of_the_mean_size": 15.1, "mean_absolute_difference_in_changes_between_members_as_percent_of_their_mean_size": 5.9}, "rev-vdW-DF2 against r²SCAN+rVV10": {"on_each_member's_sign": {"agree": 3, "disagree": 0}, "on_each_pair's_order": {"agree": 3, "disagree": 0}, "mean_difference": 0.01, "mean_absolute_difference_as_percent_of_the_mean_size": 3.5, "mean_absolute_difference_in_changes_between_members_as_percent_of_their_mean_size": 23.5}, "ωB97M-V against r²SCAN+rVV10": {"on_each_member's_sign": {"agree": 3, "disagree": 0}, "on_each_pair's_order": {"agree": 3, "disagree": 0}, "mean_difference": 0.257, "mean_absolute_difference_as_percent_of_the_mean_size": 15.7, "mean_absolute_difference_in_changes_between_members_as_percent_of_their_mean_size": 13.7}, "CCSD(T) on a cluster against r²SCAN+rVV10": {"on_each_member's_sign": {"agree": 3, "disagree": 0}, "on_each_pair's_order": {"agree": 3, "disagree": 0}, "mean_difference": 0.387, "mean_absolute_difference_as_percent_of_the_mean_size": 23.7, "mean_absolute_difference_in_changes_between_members_as_percent_of_their_mean_size": 11.8}, "RPBE against r²SCAN+rVV10": {"on_each_member's_sign": {"agree": 3, "disagree": 0}, "on_each_pair's_order": {"agree": 3, "disagree": 0}, "mean_difference": 0.27, "mean_absolute_difference_as_percent_of_the_mean_size": 16.5, "mean_absolute_difference_in_changes_between_members_as_percent_of_their_mean_size": 29.4}}}, {"quantity": "the largest rise on the whole way from the reactants to the products, any desorption included, in eV", "methods_and_checks": ["Plane-wave PAW DFT on slabs in the DFT code, with no zero-point terms. A learned potential proposed the structures, r²SCAN+rVV10 converged them, and any other method is a single point on those. Where 17 saddles from the same search were set against experiments, mostly for small molecules on silicon and metals, r²SCAN+rVV10's energy from the gas was off by 0.38 eV on average (70% of their mean size), and too low in 16. Against seven measured activation energies of eliminations from silanes, halodisilanes and germanes in the gas, r²SCAN+rVV10 with zero-point terms was off by 0.18 eV on average (8%), and missed our mark on the changes between like reactions (0.28 eV off, or about 100% of their mean size). On those molecules ωB97M-V (7%) and CCSD(T) (5%) met our marks. The highest step of one atom's removal didn't predict the measured activation energies of eight whole etches of Si and SiO₂, and missed our mark. Three of those, all by halogens or their atoms, had a stage for which no path to a stable product was found, and the other five were off by 0.8 eV on average (about 80%). RPBE has no dispersion term, so can put a state that dispersion binds, as it does a large adsorbed molecule, far too high. The methods' agreement is therefore also counted without it. A value “on a cluster” is a hybrid's on the slab, corrected to the named method on a cluster that is cut from it, and so isn't independent of that hybrid's."], "members": [{"member": "0, (*Si)₃SiF, bond to *Si (a back bond)", "note": "On its path the second molecule reacts by itself, and relays no proton, and the first only takes its place afterwards.", "r²SCAN+rVV10": 1.88, "CCSD(T) on a cluster": 2.26, "HSE06-D3(BJ)": 2.14, "rev-vdW-DF2": 1.81, "RPBE": 2.09, "ωB97M-V": 2.12}, {"member": "1, (*Si)₂SiF₂, bond to *Si (a back bond)", "note": "On its path the second molecule reacts by itself, and relays no proton, and the first only takes its place afterwards.", "r²SCAN+rVV10": 1.37, "CCSD(T) on a cluster": 1.79, "HSE06-D3(BJ)": 1.6, "rev-vdW-DF2": 1.42, "RPBE": 1.61, "ωB97M-V": 1.67}, {"member": "2, (*Si)SiF₃, bond to *Si (a back bond)", "note": "On its path the second molecule reacts by itself, and relays no proton, and the first only takes its place afterwards. Earlier steps left its group in a pit, and the value includes the relief of any strain there.", "r²SCAN+rVV10": 1.65, "CCSD(T) on a cluster": 2.01, "HSE06-D3(BJ)": 1.9, "rev-vdW-DF2": 1.7, "RPBE": 2.01, "ωB97M-V": 1.88}], "agreement": {"margin": 0.03, "all methods but CCSD(T) on a cluster and RPBE": {"on_each_member's_sign": {"agree": 3, "disagree": 0}, "on_each_pair's_order": {"agree": 3, "disagree": 0}}, "all methods": {"on_each_member's_sign": {"agree": 3, "disagree": 0}, "on_each_pair's_order": {"agree": 3, "disagree": 0}}, "HSE06-D3(BJ) against r²SCAN+rVV10": {"on_each_member's_sign": {"agree": 3, "disagree": 0}, "on_each_pair's_order": {"agree": 3, "disagree": 0}, "mean_difference": 0.247, "mean_absolute_difference_as_percent_of_the_mean_size": 15.1, "mean_absolute_difference_in_changes_between_members_as_percent_of_their_mean_size": 5.9}, "rev-vdW-DF2 against r²SCAN+rVV10": {"on_each_member's_sign": {"agree": 3, "disagree": 0}, "on_each_pair's_order": {"agree": 3, "disagree": 0}, "mean_difference": 0.01, "mean_absolute_difference_as_percent_of_the_mean_size": 3.5, "mean_absolute_difference_in_changes_between_members_as_percent_of_their_mean_size": 23.5}, "ωB97M-V against r²SCAN+rVV10": {"on_each_member's_sign": {"agree": 3, "disagree": 0}, "on_each_pair's_order": {"agree": 3, "disagree": 0}, "mean_difference": 0.257, "mean_absolute_difference_as_percent_of_the_mean_size": 15.7, "mean_absolute_difference_in_changes_between_members_as_percent_of_their_mean_size": 13.7}, "CCSD(T) on a cluster against r²SCAN+rVV10": {"on_each_member's_sign": {"agree": 3, "disagree": 0}, "on_each_pair's_order": {"agree": 3, "disagree": 0}, "mean_difference": 0.387, "mean_absolute_difference_as_percent_of_the_mean_size": 23.7, "mean_absolute_difference_in_changes_between_members_as_percent_of_their_mean_size": 11.8}, "RPBE against r²SCAN+rVV10": {"on_each_member's_sign": {"agree": 3, "disagree": 0}, "on_each_pair's_order": {"agree": 3, "disagree": 0}, "mean_difference": 0.27, "mean_absolute_difference_as_percent_of_the_mean_size": 16.5, "mean_absolute_difference_in_changes_between_members_as_percent_of_their_mean_size": 29.4}}}, {"quantity": "the saddle's energy from the gas, in eV", "methods_and_checks": ["Plane-wave PAW DFT on slabs in the DFT code, with no zero-point terms. A learned potential proposed the structures, r²SCAN+rVV10 converged them, and any other method is a single point on those. Where 17 saddles from the same search were set against experiments, mostly for small molecules on silicon and metals, r²SCAN+rVV10's energy from the gas was off by 0.38 eV on average (70% of their mean size), and too low in 16. Against seven measured activation energies of eliminations from silanes, halodisilanes and germanes in the gas, r²SCAN+rVV10 with zero-point terms was off by 0.18 eV on average (8%), and missed our mark on the changes between like reactions (0.28 eV off, or about 100% of their mean size). On those molecules ωB97M-V (7%) and CCSD(T) (5%) met our marks. The highest step of one atom's removal didn't predict the measured activation energies of eight whole etches of Si and SiO₂, and missed our mark. Three of those, all by halogens or their atoms, had a stage for which no path to a stable product was found, and the other five were off by 0.8 eV on average (about 80%). RPBE has no dispersion term, so can put a state that dispersion binds, as it does a large adsorbed molecule, far too high. The methods' agreement is therefore also counted without it. A value “on a cluster” is a hybrid's on the slab, corrected to the named method on a cluster that is cut from it, and so isn't independent of that hybrid's."], "members": [{"member": "0, (*Si)₃SiF, bond to *Si (a back bond)", "note": "On its path the second molecule reacts by itself, and relays no proton, and the first only takes its place afterwards.", "r²SCAN+rVV10": 1.15, "CCSD(T) on a cluster": 1.64, "HSE06-D3(BJ)": 1.49, "rev-vdW-DF2": 1.16, "RPBE": 1.84, "ωB97M-V": 1.44}, {"member": "1, (*Si)₂SiF₂, bond to *Si (a back bond)", "note": "On its path the second molecule reacts by itself, and relays no proton, and the first only takes its place afterwards.", "r²SCAN+rVV10": 0.62, "CCSD(T) on a cluster": 1.17, "HSE06-D3(BJ)": 0.93, "rev-vdW-DF2": 0.75, "RPBE": 1.34, "ωB97M-V": 1.01}, {"member": "2, (*Si)SiF₃, bond to *Si (a back bond)", "note": "On its path the second molecule reacts by itself, and relays no proton, and the first only takes its place afterwards. Earlier steps left its group in a pit, and the value includes the relief of any strain there.", "r²SCAN+rVV10": 0.98, "CCSD(T) on a cluster": 1.43, "HSE06-D3(BJ)": 1.29, "rev-vdW-DF2": 1.09, "RPBE": 1.74, "ωB97M-V": 1.27}], "agreement": {"margin": 0.03, "all methods but CCSD(T) on a cluster and RPBE": {"on_each_member's_sign": {"agree": 3, "disagree": 0}, "on_each_pair's_order": {"agree": 3, "disagree": 0}}, "all methods": {"on_each_member's_sign": {"agree": 3, "disagree": 0}, "on_each_pair's_order": {"agree": 3, "disagree": 0}}, "HSE06-D3(BJ) against r²SCAN+rVV10": {"on_each_member's_sign": {"agree": 3, "disagree": 0}, "on_each_pair's_order": {"agree": 3, "disagree": 0}, "mean_difference": 0.32, "mean_absolute_difference_as_percent_of_the_mean_size": 34.9, "mean_absolute_difference_in_changes_between_members_as_percent_of_their_mean_size": 5.7}, "rev-vdW-DF2 against r²SCAN+rVV10": {"on_each_member's_sign": {"agree": 3, "disagree": 0}, "on_each_pair's_order": {"agree": 3, "disagree": 0}, "mean_difference": 0.0833, "mean_absolute_difference_as_percent_of_the_mean_size": 9.1, "mean_absolute_difference_in_changes_between_members_as_percent_of_their_mean_size": 22.6}, "ωB97M-V against r²SCAN+rVV10": {"on_each_member's_sign": {"agree": 3, "disagree": 0}, "on_each_pair's_order": {"agree": 3, "disagree": 0}, "mean_difference": 0.323, "mean_absolute_difference_as_percent_of_the_mean_size": 35.3, "mean_absolute_difference_in_changes_between_members_as_percent_of_their_mean_size": 18.9}, "CCSD(T) on a cluster against r²SCAN+rVV10": {"on_each_member's_sign": {"agree": 3, "disagree": 0}, "on_each_pair's_order": {"agree": 3, "disagree": 0}, "mean_difference": 0.497, "mean_absolute_difference_as_percent_of_the_mean_size": 54.2, "mean_absolute_difference_in_changes_between_members_as_percent_of_their_mean_size": 18.9}, "RPBE against r²SCAN+rVV10": {"on_each_member's_sign": {"agree": 3, "disagree": 0}, "on_each_pair's_order": {"agree": 3, "disagree": 0}, "mean_difference": 0.723, "mean_absolute_difference_as_percent_of_the_mean_size": 78.9, "mean_absolute_difference_in_changes_between_members_as_percent_of_their_mean_size": 13.2}}}, {"quantity": "the adsorption energy, in eV", "methods_and_checks": ["Plane-wave PAW DFT on slabs in the DFT code, with no zero-point terms. A learned potential proposed the structures, r²SCAN+rVV10 converged them, and any other method is a single point on those. Where 17 saddles from the same search were set against experiments, mostly for small molecules on silicon and metals, r²SCAN+rVV10's energy from the gas was off by 0.38 eV on average (70% of their mean size), and too low in 16. Against seven measured activation energies of eliminations from silanes, halodisilanes and germanes in the gas, r²SCAN+rVV10 with zero-point terms was off by 0.18 eV on average (8%), and missed our mark on the changes between like reactions (0.28 eV off, or about 100% of their mean size). On those molecules ωB97M-V (7%) and CCSD(T) (5%) met our marks. The highest step of one atom's removal didn't predict the measured activation energies of eight whole etches of Si and SiO₂, and missed our mark. Three of those, all by halogens or their atoms, had a stage for which no path to a stable product was found, and the other five were off by 0.8 eV on average (about 80%). RPBE has no dispersion term, so can put a state that dispersion binds, as it does a large adsorbed molecule, far too high. The methods' agreement is therefore also counted without it. A value “on a cluster” is a hybrid's on the slab, corrected to the named method on a cluster that is cut from it, and so isn't independent of that hybrid's."], "members": [{"member": "0, (*Si)₃SiF, bond to *Si (a back bond)", "note": "On its path the second molecule reacts by itself, and relays no proton, and the first only takes its place afterwards.", "r²SCAN+rVV10": -0.73, "CCSD(T) on a cluster": -0.62, "HSE06-D3(BJ)": -0.65, "rev-vdW-DF2": -0.65, "RPBE": -0.25, "ωB97M-V": -0.67}, {"member": "1, (*Si)₂SiF₂, bond to *Si (a back bond)", "note": "On its path the second molecule reacts by itself, and relays no proton, and the first only takes its place afterwards.", "r²SCAN+rVV10": -0.75, "CCSD(T) on a cluster": -0.62, "HSE06-D3(BJ)": -0.66, "rev-vdW-DF2": -0.67, "RPBE": -0.27, "ωB97M-V": -0.67}, {"member": "2, (*Si)SiF₃, bond to *Si (a back bond)", "note": "On its path the second molecule reacts by itself, and relays no proton, and the first only takes its place afterwards. Earlier steps left its group in a pit, and the value includes the relief of any strain there.", "r²SCAN+rVV10": -0.67, "CCSD(T) on a cluster": -0.58, "HSE06-D3(BJ)": -0.6, "rev-vdW-DF2": -0.61, "RPBE": -0.26, "ωB97M-V": -0.61}], "agreement": {"margin": 0.03, "all methods but CCSD(T) on a cluster and RPBE": {"on_each_member's_sign": {"agree": 3, "disagree": 0}, "on_each_pair's_order": {"agree": 2, "disagree": 0, "too_close_to_tell": 1}}, "all methods": {"on_each_member's_sign": {"agree": 3, "disagree": 0}, "on_each_pair's_order": {"agree": 0, "disagree": 0, "too_close_to_tell": 3}}, "HSE06-D3(BJ) against r²SCAN+rVV10": {"on_each_member's_sign": {"agree": 3, "disagree": 0}, "on_each_pair's_order": {"agree": 2, "disagree": 0, "too_close_to_tell": 1}, "mean_difference": 0.08, "mean_absolute_difference_as_percent_of_the_mean_size": 11.2, "mean_absolute_difference_in_changes_between_members_as_percent_of_their_mean_size": 25.0}, "rev-vdW-DF2 against r²SCAN+rVV10": {"on_each_member's_sign": {"agree": 3, "disagree": 0}, "on_each_pair's_order": {"agree": 2, "disagree": 0, "too_close_to_tell": 1}, "mean_difference": 0.0733, "mean_absolute_difference_as_percent_of_the_mean_size": 10.2, "mean_absolute_difference_in_changes_between_members_as_percent_of_their_mean_size": 25.0}, "ωB97M-V against r²SCAN+rVV10": {"on_each_member's_sign": {"agree": 3, "disagree": 0}, "on_each_pair's_order": {"agree": 2, "disagree": 0, "too_close_to_tell": 1}, "mean_difference": 0.0667, "mean_absolute_difference_as_percent_of_the_mean_size": 9.3, "mean_absolute_difference_in_changes_between_members_as_percent_of_their_mean_size": 25.0}, "CCSD(T) on a cluster against r²SCAN+rVV10": {"on_each_member's_sign": {"agree": 3, "disagree": 0}, "on_each_pair's_order": {"agree": 2, "disagree": 0, "too_close_to_tell": 1}, "mean_difference": 0.11, "mean_absolute_difference_as_percent_of_the_mean_size": 15.3, "mean_absolute_difference_in_changes_between_members_as_percent_of_their_mean_size": 50.0}, "RPBE against r²SCAN+rVV10": {"on_each_member's_sign": {"agree": 3, "disagree": 0}, "on_each_pair's_order": {"agree": 0, "disagree": 0, "too_close_to_tell": 3}, "mean_difference": 0.457, "mean_absolute_difference_as_percent_of_the_mean_size": 63.7, "mean_absolute_difference_in_changes_between_members_as_percent_of_their_mean_size": 87.5}}}, {"quantity": "the reaction energy, in eV", "methods_and_checks": ["Plane-wave PAW DFT on slabs in the DFT code, with no zero-point terms. A learned potential proposed the structures, r²SCAN+rVV10 converged them, and any other method is a single point on those. Where 17 saddles from the same search were set against experiments, mostly for small molecules on silicon and metals, r²SCAN+rVV10's energy from the gas was off by 0.38 eV on average (70% of their mean size), and too low in 16. Against seven measured activation energies of eliminations from silanes, halodisilanes and germanes in the gas, r²SCAN+rVV10 with zero-point terms was off by 0.18 eV on average (8%), and missed our mark on the changes between like reactions (0.28 eV off, or about 100% of their mean size). On those molecules ωB97M-V (7%) and CCSD(T) (5%) met our marks. The highest step of one atom's removal didn't predict the measured activation energies of eight whole etches of Si and SiO₂, and missed our mark. Three of those, all by halogens or their atoms, had a stage for which no path to a stable product was found, and the other five were off by 0.8 eV on average (about 80%). RPBE has no dispersion term, so can put a state that dispersion binds, as it does a large adsorbed molecule, far too high. The methods' agreement is therefore also counted without it. A value “on a cluster” is a hybrid's on the slab, corrected to the named method on a cluster that is cut from it, and so isn't independent of that hybrid's."], "members": [{"member": "0, (*Si)₃SiF, bond to *Si (a back bond)", "note": "On its path the second molecule reacts by itself, and relays no proton, and the first only takes its place afterwards.", "r²SCAN+rVV10": -0.63, "CCSD(T) on a cluster": -0.54, "HSE06-D3(BJ)": -0.41, "rev-vdW-DF2": -0.49, "RPBE": -0.03, "ωB97M-V": -0.65}, {"member": "1, (*Si)₂SiF₂, bond to *Si (a back bond)", "note": "On its path the second molecule reacts by itself, and relays no proton, and the first only takes its place afterwards.", "r²SCAN+rVV10": -1.24, "CCSD(T) on a cluster": -1.27, "HSE06-D3(BJ)": -1.03, "rev-vdW-DF2": -1.07, "RPBE": -0.74, "ωB97M-V": -1.3}, {"member": "2, (*Si)SiF₃, bond to *Si (a back bond)", "note": "On its path the second molecule reacts by itself, and relays no proton, and the first only takes its place afterwards. Earlier steps left its group in a pit, and the value includes the relief of any strain there.", "r²SCAN+rVV10": -1.73, "CCSD(T) on a cluster": -1.78, "HSE06-D3(BJ)": -1.55, "rev-vdW-DF2": -1.59, "RPBE": -1.99, "ωB97M-V": -1.7}], "agreement": {"margin": 0.03, "all methods but CCSD(T) on a cluster and RPBE": {"on_each_member's_sign": {"agree": 3, "disagree": 0}, "on_each_pair's_order": {"agree": 3, "disagree": 0}}, "all methods": {"on_each_member's_sign": {"agree": 2, "disagree": 0, "too_close_to_tell": 1}, "on_each_pair's_order": {"agree": 3, "disagree": 0}}, "HSE06-D3(BJ) against r²SCAN+rVV10": {"on_each_member's_sign": {"agree": 3, "disagree": 0}, "on_each_pair's_order": {"agree": 3, "disagree": 0}, "mean_difference": 0.203, "mean_absolute_difference_as_percent_of_the_mean_size": 16.9, "mean_absolute_difference_in_changes_between_members_as_percent_of_their_mean_size": 3.6}, "rev-vdW-DF2 against r²SCAN+rVV10": {"on_each_member's_sign": {"agree": 3, "disagree": 0}, "on_each_pair's_order": {"agree": 3, "disagree": 0}, "mean_difference": 0.15, "mean_absolute_difference_as_percent_of_the_mean_size": 12.5, "mean_absolute_difference_in_changes_between_members_as_percent_of_their_mean_size": 2.7}, "ωB97M-V against r²SCAN+rVV10": {"on_each_member's_sign": {"agree": 3, "disagree": 0}, "on_each_pair's_order": {"agree": 3, "disagree": 0}, "mean_difference": -0.0167, "mean_absolute_difference_as_percent_of_the_mean_size": 3.1, "mean_absolute_difference_in_changes_between_members_as_percent_of_their_mean_size": 8.2}, "CCSD(T) on a cluster against r²SCAN+rVV10": {"on_each_member's_sign": {"agree": 3, "disagree": 0}, "on_each_pair's_order": {"agree": 3, "disagree": 0}, "mean_difference": 0.00333, "mean_absolute_difference_as_percent_of_the_mean_size": 4.7, "mean_absolute_difference_in_changes_between_members_as_percent_of_their_mean_size": 12.7}, "RPBE against r²SCAN+rVV10": {"on_each_member's_sign": {"agree": 2, "disagree": 0, "too_close_to_tell": 1}, "on_each_pair's_order": {"agree": 3, "disagree": 0}, "mean_difference": 0.28, "mean_absolute_difference_as_percent_of_the_mean_size": 37.8, "mean_absolute_difference_in_changes_between_members_as_percent_of_their_mean_size": 78.2}}}]}